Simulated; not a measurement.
{"property": "core-level binding energies and their shifts (XPS)", "surface": "bare α-Al₂O₃(0001)", "species": "What this step leaves on the surface.", "step": "Further dissociation, on bare α-Al₂O₃(0001): first SiH₃(NiPr₂) dissociates at its bond to NiPr₂; and in this step the fragment gives H to the face", "equation": "SiH₃* → SiH₂* + H*", "notation": "A star marks what is bound to the surface. NiPr₂ is diisopropylamido.", "molecules": ["SiH₃(NiPr₂), (diisopropylamino)silane (DIPAS)"], "structure_from": "r²SCAN+rVV10 in our DFT code relaxed it, after a search with a learned potential. In that functional the step's energy is -0.94 eV, where a negative one is downhill. That doesn't show that the step occurs, and the product may have lower forms.", "series": ["Core levels after a step on several surfaces: first SiH₃(NiPr₂) dissociates at its bond to NiPr₂; and in this step the fragment gives H to the face, changing the surface"], "slab": "The slab was cut from the bulk crystal, with 4 Al–O₃–Al layers, of which the lowest is held. Its back is bare and relaxed. Here its cell has 56 Al, 84 O, Si, 17 H, 6 C and N in all, on 1.37 nm², which makes 0.73 of the added species per nm².", "definition": "A binding energy is the energy that takes one electron out of that atom's core shell, with the other electrons relaxed and the nuclei held, as in the main line of an X-ray photoelectron spectrum (XPS). It counts from the clean face's vacuum level, with the substrate's own lines held where they are on the clean face, as spectra are aligned in practice. A measured spectrum counts from the sample's Fermi level, and so lies several eV lower, so it's the distances between the lines here, the substrate's included, that compare with one. A shift is this line less the other, so that a positive one is a higher binding energy. Its initial-state part is the change in the depth of the shell's Kohn–Sham level without a hole, and its final-state part is the rest, which is negative where the hole is better screened. Satellites, multiplets and vibrations are left out.", "method": "Plane-wave PAW DFT in VASP 6.6.1, in r²SCAN, HSE06 and PBEsol, all on that one structure, with a cutoff of 450 eV, real-space projectors, Gaussian smearing of 0.05 eV, the Γ point, and the Coulomb kernel cut off across the vacuum. The PAW files are Al_GW, O, Si_GW, H, C and N_GW. Each energy is the difference of two self-consistent total energies, with and without the hole (ΔSCF). The hole is spherical and has no spin, and the rest of the core is frozen. The runs have no spin. The electron leaves the slab. Our own classical correction turns the thin slab, with a hole in every cell, into a thick solid with one hole. It treats the hole as a charge in a layered dielectric (after Komsa and Pasquarello, Phys. Rev. Lett. 110, 095505, 2013), whose permittivity is the slab's own answer to a field in r²SCAN. With a hole the bands' fillings are held, with few or no empty bands, so VASP's warnings of too few bands and of their order are expected. The energy is minimised until a step gains under 3 meV, or for at most 16 steps (twice, if those still gain over 30), in PBEsol from the ground state's orbitals, and then in each other functional from the last one's. That aims at the state which grows out of the ground state, though where the hole pulls an empty level down, electrons can drift into it. Charges are Bader's, from critic2, and count the hole's own. They're only a rough guide to a shift, since a hole makes its atom's basin swell, and the border between two atoms of one element moves easily. So a species' gain of Bader electrons overstates what the hole draws from the slab, most of all where its atom is bonded to the surface. A bond here is a distance within about 0.4 Å of the sum of two covalent radii. For H that is 0.3 Å, so a line's fragment may be named without an H that bridges to the surface.", "scale": "The calculation gives only differences, so each functional is made to match one measured line of each element, which no shift depends on: Si 2p3/2 at 107.1 eV in SiH4 gas (our estimate from the 107.3 eV that Ozaki et al., 2016 give for Si 2p, which we take for the doublet's centre); N 1s at 405.52 eV in NH3 gas (as given by Jana and Herbert, 2023); C 1s at 290.84 eV in CH4 gas (as given by Wang and Chong, 2025); O 1s at 539.9 eV in H2O gas (as given by Ozaki et al., 2016); Al 2p3/2 at 72.7 eV from the Fermi level in aluminium (as given by Preobrajenski et al., 2021), with HSE06 made to match r²SCAN on AlCl3 gas instead. ", "known_errors": "Our lab check was on OH, water and small molecules on oxides, half of them on TiO₂. r²SCAN missed 14 measured shifts between two lines of one element in one sample by 0.30 eV on average, or 11% of their mean size (HSE06 by 0.31 eV and PBEsol by 0.29 eV), and by 1.1 at most, and had the right sign in 14 of the 14 of 0.2 eV or more. It missed 4 distances between lines of unlike elements by 0.34 eV on average, or 0.16% (HSE06 by 0.26 eV and PBEsol by 0.53 eV), and by 0.5 at most. That met our own marks. It had no case like this one, with such a species on this sort of substrate, so these values' errors may be larger. The scale of Al is set in a metallic crystal, and carries over to other materials less well. On such scales r²SCAN's binding energies of gases were off from measurements by -0.1 to +0.1 eV for Sn, -1.2 to -0.3 eV for Ti, -1.1 to -0.3 eV for Cr, +0.3 to +0.4 eV for Fe and +0.2 to +0.9 eV for Co (at most 0.3%), and no other element was tested. A distance between such a line and another element's has that error too, and shifts between like compounds should be surer. On the molecules by which we chose the PAW files, r²SCAN's shifts differed on average from those of all-electron PySCF, whose whole core relaxes, by 0.18 eV for Si (7%; 6 molecules; 0.11 eV in the final-state part alone), 0.04 eV for N (1%; 8 molecules; 0.02 eV in the final-state part alone), 0.05 eV for C (1%; 10 molecules; 0.03 eV in the final-state part alone), 0.03 eV for O (2%; 8 molecules; 0.05 eV in the final-state part alone) and 0.15 eV for Al (6%; 6 molecules; 0.09 eV in the final-state part alone). In tests on a few insulators and semiconductors, a line moved by 0.03 eV on average and 0.16 at most with the holes twice as far apart, at the same coverage (21 holes, in PBEsol); by 0.03 eV on average and 0.10 at most with a thicker slab (9 holes, in PBEsol); by 0.01 eV on average and 0.08 at most with a finer k-mesh (15 holes, in PBEsol); by 0.03 eV on average and 0.13 at most with a cutoff of 600 eV and exact projectors (9 holes, in r²SCAN). Between our thin slabs of one compound, the distance of the substrate's own lines from each other varies by up to about 0.4 eV (0.7 in SrTiO₃). No shift of a surface species from a free molecule was checked against measurements, and such a one also has the error of the face's vacuum level. The lines are for this coverage, and include the field of the species in the other cells. In three PBEsol tests outside metals, a quarter of the coverage moved a line by 0.14 to 0.37 eV, or 14 to 27% of the species' change to the vacuum level. A line also depends on its structure: bonds 0.02 Å shorter moved one molecule's Hf 4f by 0.22 eV.", "not_calculated": "The lines of 1 further sort of atom in or beside the species.", "substrate": {"about": "Its own lines are of a hole on one atom near the clean slab's middle, which is only 3 Å under its outermost atoms, moved by their initial-state shifts to the mean of that element's atoms there.", "binding_energy_eV": {"Al 2p3/2": {"r²SCAN": 78.69, "HSE06": 78.57, "PBEsol": 78.47}, "O 1s": {"r²SCAN": 535.34, "HSE06": 535.24, "PBEsol": 535.46}}, "electronic_permittivity_in_the_slab's_middle_in_r²SCAN": 3.2, "change_of_the_vacuum_level_from_the_clean_face's_in_r²SCAN_eV": 0.28}, "lines": [{"line": "Si 2p3/2", "atom": "Si1", "which_is": "Si in C6H16NSi, bonded to 2 H and N, and to 2 O of the surface", "atoms_like_it_with_itself": 1, "bond_lengths_ang": {"H": [1.47, 1.47], "N": [2.1], "surface O": [1.78, 1.9]}, "height_over_the_clean_face's_outermost_heavy_atom_ang": 1.2, "binding_energy_eV": {"r²SCAN": 106.2, "HSE06": 106.29, "PBEsol": 106.09}, "shifts": [{"from": "free SiH3(NiPr2)'s Si bonded to 3 H and N", "eV": {"r²SCAN": -0.21, "HSE06": -0.15, "PBEsol": -0.3}, "initial-state_part_in_r²SCAN_eV": 1.06, "final-state_part_in_r²SCAN_eV": -1.27}], "in_r²SCAN": {"bader_charge_without_and_with_the_hole_e": [2.86, 2.29], "species'_gain_of_bader_electrons_with_the_hole": 0.47, "correction_for_the_hole's_images_already_included_eV": 2.41}}, {"line": "N 1s", "atom": "N2", "which_is": "N in C6H16NSi, bonded to 2 C and Si, and to Al of the surface", "atoms_like_it_with_itself": 1, "bond_lengths_ang": {"C": [1.51, 1.52], "Si": [2.1], "surface Al": [1.91]}, "height_over_the_clean_face's_outermost_heavy_atom_ang": 2.2, "binding_energy_eV": {"r²SCAN": 403.01, "HSE06": 403.09, "PBEsol": 403.2}, "shifts": [{"from": "free SiH3(NiPr2)'s N bonded to 2 C and Si", "eV": {"r²SCAN": -0.62, "HSE06": -0.57, "PBEsol": -0.6}, "initial-state_part_in_r²SCAN_eV": 0.6, "final-state_part_in_r²SCAN_eV": -1.22}], "in_r²SCAN": {"bader_charge_without_and_with_the_hole_e": [-1.48, -1.31], "species'_gain_of_bader_electrons_with_the_hole": 0.18, "correction_for_the_hole's_images_already_included_eV": 2.52}}, {"line": "C 1s", "atom": "C3", "which_is": "C in C6H16NSi, bonded to H, N and 2 C", "atoms_like_it_with_itself": 2, "bond_lengths_ang": {"H": [1.09], "N": [1.51], "C": [1.52, 1.53]}, "height_over_the_clean_face's_outermost_heavy_atom_ang": 3.1, "binding_energy_eV": {"r²SCAN": 290.22, "HSE06": 290.27, "PBEsol": 290.31}, "shifts": [{"from": "free SiH3(NiPr2)'s C bonded to H, N and 2 C", "eV": {"r²SCAN": -1.14, "HSE06": -1.13, "PBEsol": -1.12}, "initial-state_part_in_r²SCAN_eV": -0.26, "final-state_part_in_r²SCAN_eV": -0.88}], "in_r²SCAN": {"bader_charge_without_and_with_the_hole_e": [0.34, -0.76], "species'_gain_of_bader_electrons_with_the_hole": 0.12, "range_of_the_like_atoms'_initial-state_shifts_from_this_one_eV": [0.0, 0.14], "correction_for_the_hole's_images_already_included_eV": 2.62}}, {"line": "C 1s", "atom": "C4", "which_is": "C in C6H16NSi, bonded to 3 H and C", "atoms_like_it_with_itself": 4, "bond_lengths_ang": {"H": [1.09, 1.09, 1.09], "C": [1.53]}, "height_over_the_clean_face's_outermost_heavy_atom_ang": 2.9, "binding_energy_eV": {"r²SCAN": 289.1, "HSE06": 289.12, "PBEsol": 289.14}, "shifts": [{"from": "free SiH3(NiPr2)'s C bonded to 3 H and C", "eV": {"r²SCAN": -1.2, "HSE06": -1.2, "PBEsol": -1.2}, "initial-state_part_in_r²SCAN_eV": -0.3, "final-state_part_in_r²SCAN_eV": -0.9}], "in_r²SCAN": {"bader_charge_without_and_with_the_hole_e": [-0.04, -1.13], "species'_gain_of_bader_electrons_with_the_hole": 0.09, "range_of_the_like_atoms'_initial-state_shifts_from_this_one_eV": [-0.24, 0.16], "correction_for_the_hole's_images_already_included_eV": 2.59}}, {"line": "O 1s", "atom": "O5", "which_is": "surface O bonded to 3 Al, and to Si of the species", "atoms_like_it_with_itself": 2, "bond_lengths_ang": {"Al": [1.79, 1.9, 1.99], "species Si": [1.9]}, "height_over_the_clean_face's_outermost_heavy_atom_ang": -0.1, "binding_energy_eV": {"r²SCAN": 536.22, "HSE06": 536.15, "PBEsol": 536.32}, "shifts": [{"from": "the substrate's own line", "eV": {"r²SCAN": 0.89, "HSE06": 0.91, "PBEsol": 0.85}, "initial-state_part_in_r²SCAN_eV": 0.75, "final-state_part_in_r²SCAN_eV": 0.14}], "in_r²SCAN": {"bader_charge_without_and_with_the_hole_e": [-1.68, -0.98], "range_of_the_like_atoms'_initial-state_shifts_from_this_one_eV": [0.0, 0.35], "correction_for_the_hole's_images_already_included_eV": 2.26}}, {"line": "Al 2p3/2", "atom": "Al6", "which_is": "surface Al bonded to 3 O, and to N of the species", "atoms_like_it_with_itself": 1, "bond_lengths_ang": {"O": [1.72, 1.72, 1.84], "species N": [1.91]}, "height_over_the_clean_face's_outermost_heavy_atom_ang": 0.5, "binding_energy_eV": {"r²SCAN": 78.35, "HSE06": 78.29, "PBEsol": 78.24}, "shifts": [{"from": "the substrate's own line", "eV": {"r²SCAN": -0.34, "HSE06": -0.28, "PBEsol": -0.23}, "initial-state_part_in_r²SCAN_eV": -0.51, "final-state_part_in_r²SCAN_eV": 0.17}], "in_r²SCAN": {"bader_charge_without_and_with_the_hole_e": [2.46, 2.88], "correction_for_the_hole's_images_already_included_eV": 2.34}}, {"line": "Al 2p3/2", "atom": "Al7", "which_is": "surface Al bonded to H and 3 O", "atoms_like_it_with_itself": 1, "bond_lengths_ang": {"H": [1.58], "O": [1.75, 1.77, 1.85]}, "height_over_the_clean_face's_outermost_heavy_atom_ang": 0.5, "binding_energy_eV": {"r²SCAN": 77.4, "HSE06": 77.33, "PBEsol": 77.36}, "shifts": [{"from": "the substrate's own line", "eV": {"r²SCAN": -1.29, "HSE06": -1.24, "PBEsol": -1.12}, "initial-state_part_in_r²SCAN_eV": -1.57, "final-state_part_in_r²SCAN_eV": 0.28}], "in_r²SCAN": {"bader_charge_without_and_with_the_hole_e": [2.42, 2.75], "correction_for_the_hole's_images_already_included_eV": 2.32}}, {"line": "O 1s", "atom": "O8", "which_is": "surface O bonded to 5 Al", "atoms_like_it_with_itself": 2, "bond_lengths_ang": {"Al": [1.87, 1.95, 2.03, 2.05, 2.2]}, "height_over_the_clean_face's_outermost_heavy_atom_ang": -2.2, "binding_energy_eV": {"r²SCAN": 535.63, "HSE06": 535.53, "PBEsol": 535.75}, "shifts": [{"from": "the substrate's own line", "eV": {"r²SCAN": 0.29, "HSE06": 0.3, "PBEsol": 0.28}, "initial-state_part_in_r²SCAN_eV": 0.34, "final-state_part_in_r²SCAN_eV": -0.05}], "in_r²SCAN": {"bader_charge_without_and_with_the_hole_e": [-1.7, -0.99], "range_of_the_like_atoms'_initial-state_shifts_from_this_one_eV": [0.0, 0.27], "correction_for_the_hole's_images_already_included_eV": 2.15}}], "agreement_of_the_functionals": {"shifts_whose_sign_they_agree_on": 8, "shifts_whose_sign_they_disagree_on": 0, "their_mean_span": "0.07 eV, or 9% of the shifts' mean size"}, "clean_face's_top_atoms'_binding_energies_in_r²SCAN_eV": ["Al bonded to 3 O, 0.0 Å deep: 79.04", "O bonded to 3 Al, 0.1 Å deep: 535.48", "Al bonded to 6 O, 1.0 Å deep: 78.19", "Al bonded to 6 O, 1.3 Å deep: 78.65"], "structure": {"about": "In Å, with z along the outward normal. The atoms with lines are numbered, and the rest of the species and the slab's nearest atoms follow.", "cell_ang": [[12.576, 0.0, 0.0], [-6.288, 10.891, 0.0], [0.0, 0.0, 22.0]], "atoms": ["Si1 0.00 0.00 0.00", "N2 1.76 0.66 0.94", "C3 1.87 1.82 1.90", "C4 3.15 2.64 1.65", "O5 -1.24 -0.53 -1.35", "Al6 2.52 0.96 -0.79", "Al7 -2.03 2.53 -0.69", "O8 -0.88 -3.73 -3.47", "H -0.95 0.77 0.81", "H 0.07 -1.35 0.58", "C 1.54 -1.02 2.83", "C 2.31 -0.61 1.58", "C 3.81 -0.56 1.88", "C 0.67 2.74 1.85", "H 1.73 -2.08 3.03", "H 1.85 -0.46 3.71", "H 0.46 -0.91 2.70", "H 2.17 -1.38 0.82", "H 4.03 0.15 2.68", "H 4.39 -0.31 1.00", "H 4.13 -1.54 2.23", "H 1.93 1.40 2.90", "H 4.04 2.02 1.56", "H 3.31 3.33 2.48", "H 3.06 3.23 0.73", "H -0.25 2.26 2.17", "H 0.85 3.59 2.52", "H 0.51 3.14 0.85", "H -2.13 2.65 0.89", "O 4.02 0.35 -1.39", "O 2.21 2.52 -1.43", "O -2.24 4.09 -1.46", "O -3.23 1.47 -1.41", "O 1.14 -0.10 -1.37", "Al -1.13 -2.24 -1.87", "O -0.46 1.84 -1.38", "Al -1.09 -2.18 -4.51", "Al -2.87 -0.05 -2.19", "Al 0.73 -4.28 -2.51", "Al -0.22 0.49 -2.72", "Al -2.02 -4.82 -2.19", "Al -2.02 -4.79 -4.81", "O 3.10 -2.08 -1.37", "O 0.46 -2.76 -1.47", "O -2.46 -1.60 -3.35", "O -3.40 -4.31 -3.52", "O -0.47 -5.21 -1.39", "O 0.30 4.50 -1.37", "O -1.71 -6.21 -3.52", "O -2.40 -3.28 -1.37", "O -2.21 -3.15 -5.71", "O 0.16 -1.18 -3.52"]}, "run_times": ["the ground state of a slab in VASP, in PBEsol and then r²SCAN and then HSE06, with its answer to a field (165 atoms): 2,044 s on 16 vCPUs (AMD EPYC).", "a core hole of a slab in VASP, in PBEsol and then r²SCAN and then HSE06, 8 runs (165 atoms): 953 to 1,327 s each on 16 vCPUs (AMD EPYC, Intel Xeon)."]}